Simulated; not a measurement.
{"formula": "SrCaMo2O8", "space_group": "I-4m2", "property": "relaxed structure and formation energy", "method": {"name": "r²SCAN", "program": "dft", "known_error": "On oxides and halides in our tests, it missed measured formation enthalpies by 0.07 eV per atom and volumes by 1% on average. Its competing phases and elements may have used any of our builds. Put on one zero, their energies agreed within 0.13 meV per atom in nine of ten, but about one magnetic run in fifty ended in another state."}, "notes": ["A learned potential took the relaxation's first steps, and DFT finished it. No distortion of lower symmetry was looked for, except any that an order of spins or orbitals brings, so the crystal may be unstable against one.", "The hull is built from a list of measured and predicted phases of these elements, in the same method. Most of those were relaxed by a learned potential and then loosely by DFT, which in a few left the potential's cell as it was.", "In our tests the cohesive energies of 22 transition metals missed by 0.4 eV per atom on average, and a compound carries its elements' errors in proportion.", "A label such as Mo1 counts that element's sites, in the structure's order.", "The formation energy is relative to fcc Sr (ferromagnetic in r²SCAN, unlike the real metal; the moments lower that metal by about 8 meV per Sr atom), fcc Ca, bcc Mo and O₂ molecules.", "Our list of phases has no other structure of this formula, so none was compared.", "In a wide-gap oxide of Ti, V, Nb, Ta, Mo or W, the gap in r²SCAN is typically 0 to 15% below the measured edge of absorption, by our tests."], "values": {"formation_energy_eV_per_atom": -2.712, "energy_above_hull_meV_per_atom": 51, "cohesive_energy_eV_per_atom": 5.87, "band_gap_eV": 4.28, "gap_is_direct": true, "least_direct_gap_eV": 4.28, "density_g_per_cm3": 3.91, "volume_Å3_per_atom": 15.85, "magnetic_order": "none", "dimensions_of_bonding": 3, "is_polar": false, "nearest_neighbours_Å": {"Mo–O": 1.76, "Ca–O": 2.43, "Sr–O": 2.46}, "neighbours": {"Sr": "8 O (4 at 2.46 and 4 at 2.68 Å) [distorted SrO₈ triangular dodecahedron]", "Ca": "8 O (4 at 2.43 and 4 at 2.62 Å) [distorted CaO₈ triangular dodecahedron]", "Mo1": "4 O at 1.77 Å [MoO₄ tetrahedron, angles 105 to 112°]", "Mo2": "4 O at 1.76 Å [MoO₄ tetrahedron, angles 102 to 113°]", "O1": "1 Mo at 1.77 Å, 1 Ca at 2.43 Å and 1 Sr at 2.68 Å", "O2": "1 Mo at 1.76 Å, 1 Sr at 2.46 Å and 1 Ca at 2.62 Å"}, "shortest_distances_of_other_pairs_Å": {"Sr–Mo": 3.35, "Ca–Mo": 3.35}, "lowest_mixture_of_other_formulas": [{"formula": "CaMoO4", "space_group": "I4_1/a", "share_of_atoms": 0.5, "formation_energy_eV_per_atom": -2.755, "structure_is_from": "the Materials Project"}, {"formula": "SrMoO4", "space_group": "I4_1/a", "share_of_atoms": 0.5, "formation_energy_eV_per_atom": -2.772, "structure_is_from": "the Materials Project"}], "energy_above_that_mixture_meV_per_atom": 51}, "structure": {"cell": {"a": 7.53, "c": 6.707}, "sites": [["Sr", "2a", 0, 0, 0], ["Ca", "2c", 0, 0.5, 0.25], ["Mo", "2b", 0, 0, 0.5], ["Mo", "2d", 0, 0.5, 0.75], ["O", "8i", 0.187, 0, 0.6598], ["O", "8i", 0.3184, 0, 0.084]], "relaxed_in": "r²SCAN", "before_relaxation": {"source": "a calculated one from the Alexandria database", "space_group": "I-4m2", "cell": {"a": 7.637, "c": 6.8}, "sites": [["Sr", "2a", 0, 0, 0], ["Ca", "2c", 0, 0.5, 0.25], ["Mo", "2b", 0, 0, 0.5], ["Mo", "2d", 0, 0.5, 0.75], ["O", "8i", 0.1875, 0, 0.6606], ["O", "8i", 0.3176, 0, 0.0837]]}}, "notes_on_the_results": {"notes": ["Through its 8 O, Sr shares edges with 4 Ca and 2 Mo, and corners with 4 Mo. Through its 8 O, Ca shares edges with 4 Sr and 2 Mo, and corners with 4 Mo. Through its 4 O, Mo1 shares edges with 2 Sr, and corners with 4 Ca. Through its 4 O, Mo2 shares edges with 2 Ca, and corners with 4 Sr.", "No moments survive from a start with parallel spins.", "The band gap is direct, at Γ."]}, "run_times": {"relaxation_and_ground_state": ["The learned potential PET-MAD, first guess at the structure, which DFT may not use (12 atoms): 9 s on 4 vCPUs (Intel Xeon).", "r²SCAN single point, 2 runs (12 atoms): 13 s (45 k-points, spin-polarised) and 17 s (192 k-points) on 4 vCPUs (AMD EPYC).", "r²SCAN relaxation (12 atoms, 45 k-points, 5 steps): 14 s on 4 vCPUs (AMD EPYC).", "r²SCAN single point with band energies, 2 runs (12 atoms, 45 k-points): 9 s (bands at 9 k-points) and 15 s (bands at 36 k-points) on 4 vCPUs (AMD EPYC).", "Together these used 5.1 vCPU-minutes."]}}